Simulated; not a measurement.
{"formula": "SiSe2", "space_group": "I-42d", "property": "electronic permittivity and Born charges", "method": {"name": "HSE06 perturbation theory, with the ions held, on the structure from r²SCAN+rVV10", "program": "dft", "known_error": "In our tests of HSE06 on 19 crystals without moments, the electronic permittivity was typically 2% from the measured one, and at worst 35% too low."}, "notes": ["The indices and the reflectance, at normal incidence, hold well below the gap and above the vibrations, and the polarisability is by Clausius and Mossotti's relation. A single permittivity is a mean over directions, and the single index and the reflectance follow from the mean electronic permittivity. The principal indices are listed lowest first, and the birefringence is their spread.", "Tensors have x along a and y in the plane of a and b, and a Born tensor is that of the atom at its site's listed position, with a row for each direction of the field.", "The structure's stability wasn't tested in HSE06.", "The remaining notes are on the crystal's structure and ground state.", "The gap in r²SCAN+rVV10 is typically 20 to 30% too narrow, by our tests."], "values": {"electronic_permittivity": 5.82, "refractive_index": 2.41, "principal_refractive_indices": [2.407, 2.407, 2.423], "birefringence": 0.016, "reflectance_below_the_gap": 0.171, "electronic_polarisability_Å3_per_formula_unit": 11.3, "electronic_permittivity_tensor": [[5.79, 0, 0], [0, 5.79, 0], [0, 0, 5.87]], "born_charges_e": [{"site": "Si", "mean": 2.76, "tensor": [[2.76, -1.08, 0], [1.08, 2.76, 0], [0, 0, 2.77]]}, {"site": "Se", "mean": -1.38, "tensor": [[-0.93, 0, 0], [0, -1.83, -0.68], [0, -0.64, -1.39]]}]}, "structure": {"cell": {"a": 5.784, "c": 9.17}, "sites": [["Si", "4a", 0, 0, 0], ["Se", "8d", 0.2334, 0.25, 0.125]], "relaxed_in": "r²SCAN+rVV10", "starting_structure": "a calculated one from the Alexandria database"}, "ground_state": {"method": "r²SCAN+rVV10", "program": "dft", "energy_above_hull_meV_per_atom": 0, "magnetic_order": "none"}, "run_times": {"this_property": ["HSE06 single point (6 atoms, 3×3×3 k-mesh): 10 s on 16 vCPUs (Intel Xeon).", "HSE06 DFPT permittivity and Born charges with their ground state (6 atoms, 3×3×3 k-mesh, further k-points of its own for the field's response): 34 s on 16 vCPUs (Intel Xeon).", "Together these used 12 vCPU-minutes."]}}